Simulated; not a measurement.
{"formula": "Y3WB7", "space_group": "Cmcm", "property": "vacancy", "of": {"defect": "B vacancy", "site": ["B", "4c", 0, 0.4563, 0.25], "charge": 0}, "method": {"name": "r²SCAN supercell, relaxed in a fixed cell", "program": "dft", "known_error": "In 25 pure metals the vacancy's energy was 0.3 eV from the measured one on average and up to 1.1 eV off; no alloy or metallic compound was checked, and of magnetic compounds only two oxides, whose O vacancies were 0.3 and 0.9 eV too high."}, "notes": ["It is in a supercell of 66 atoms that repeats every 9.5 Å.", "In the compound the chemical potential of B is at most its element's, and wherever it is lower, the vacancy costs less by as much.", "An element's sites are numbered in the order in which the structure lists them.", "The values leave out spin–orbit coupling."], "caution": "Some of these results are doubtful; see the notes after them.", "structure": {"cell": {"a": 3.468, "b": 15.999, "c": 9.483}, "sites": [["Y", "4c", 0, 0.2436, 0.25], ["Y", "8f", 0, 0.1066, 0.5602], ["W", "4c", 0, 0.0536, 0.25], ["B", "4c", 0, 0.4563, 0.25], ["B", "8f", 0, 0.2724, 0.5337], ["B", "8f", 0, 0.3655, 0.6473], ["B", "8f", 0, 0.4802, 0.5924]], "relaxed_in": "r²SCAN", "starting_structure": "a measured one from the Crystallography Open Database"}, "values": {"formation_energy_with_its_atom_put_in_its_element_eV": 2.42, "the_same_with_no_atom_moved_eV": 2.93, "element_as": "α-rhombohedral B (space group R-3m)", "change_of_net_moment_muB": null}, "ground_state": {"method": "r²SCAN", "program": "dft", "energy_above_hull_meV_per_atom": 0, "magnetic_order": "none"}, "notes_on_the_results": {"notes": ["Of the sites that DFT relaxed, the cheapest is B1.", "Relaxing moves the nearest atoms: 2 B by 0.16 Å outwards.", "A learned potential (PET-OMat) gave DFT its first guesses, and found no other low minimum by pushing the atoms around this vacancy. Also relaxed: B2, 0.07 eV higher (its largest move is B's 0.29 Å); B3, 0.54 eV higher (its largest move is B's 0.33 Å); B4, 0.56 eV higher (its largest move is B's 0.24 Å). Part of that comparison is only on the relaxation's coarser k-points.", "It came out with a moment of 0.4 μB, which isn't settled, since r²SCAN gives false moments to some non-magnetic metals."]}, "run_times": {"this_property": ["The learned potential PET-OMat, relaxations of a supercell with a vacancy (65 atoms, 4 defect positions): 41 s on 16 vCPUs (AMD EPYC).", "r²SCAN relaxation in a fixed cell, 10 runs (3×3×3 k-mesh): from 25 s (65 atoms, 5 steps) to 2.4 min (65 atoms, spin-polarised, 5 steps) on 16 vCPUs (AMD EPYC), summing to 12 min.", "r²SCAN single point, 17 runs: from 14 s (22 atoms, 540 k-points) to 5.3 min (65 atoms, 180 k-points, spin-polarised) on 16 vCPUs (AMD EPYC), summing to 33 min.", "r²SCAN single point (22 atoms, 81 k-points): 12 s on 4 vCPUs (AMD EPYC).", "Together these used 12 vCPU-hours.", "Its runs, timed or not, include those on the perfect crystal, but not any shared ones behind its element's energy."]}}